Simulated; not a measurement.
{"formula": "CoBO3", "space_group": "R-3c", "property": "phonon spectrum", "method": {"name": "harmonic phonons by finite displacements in r²SCAN+U", "program": "The DFT code for the forces and phonopy 4.13 for the interpolation, with our own scripts for the force constants and sums", "known_error": "In our tests of r²SCAN on insulators without moments, the highest optical frequency at Γ, without any longitudinal shift, was typically 1.3% from the measured one (91 crystals) and the entropy at 298 K 1.2% (62), with nine in ten within about 6 and 4%, but one soft polar mode was 30% too low."}, "notes": ["The force constants are from frozen waves at 4 distinct wavevectors, on a superlattice that is at least 8 Å across.", "The LO–TO splitting is from Born charges and ε∞ found by perturbation theory with r²SCAN+U.", "The optical frequencies at Γ are without the shift of the longitudinal modes.", "On a superlattice under 10 Å across the displacements may be off by 5% or more, since it has few of the long waves on which they rest.", "The sums over the modes are given whether or not the crystal survives to each temperature, and leave out anharmonicity and thermal expansion.", "An instability between the calculated wavevectors could be missed, as could a weak one to a uniform strain.", "The Debye temperature is that of a Debye spectrum with the same mean frequency, and can lie far from the usual one, which rests on the sound waves.", "The dispersion's lines are in the reciprocal axes of the conventional cell, and run from Γ up to the wave that doubles the primitive cell. A point with * is interpolated, which is least sure for the lowest branches, and can make a real mode imaginary. At ζ = 0 the longitudinal modes have their shift for that direction. On a superlattice under 10 Å across, a low mode with * can be off by half or more, as one was in our test of HfVGe.", "Wavevectors q are in the reciprocal axes of the conventional cell.", "The remaining notes are on the crystal's structure and ground state.", "In a compound of low-spin Fe, Co or Ni without moments, the gap in r²SCAN+U can be too wide as well as too narrow."], "structure": {"cell": {"a": 4.456, "c": 13.67}, "sites": [["Co", "6b", 0, 0, 0], ["B", "6a", 0, 0, 0.25], ["O", "18e", 0.3081, 0, 0.25]], "relaxed_in": "r²SCAN+U (U = 2.3 eV on Co)", "starting_structure": "a calculated one from the Open Quantum Materials Database"}, "values": {"has_imaginary_modes": false, "highest_frequency_cm-1": 1359, "optical_frequencies_at_gamma_cm-1": [299, 299, 343, 343, 352, 361, 361, 383, 435, 493, 496, 496, 529, 547, 547, 704, 704, 706, 716, 716, 736, 935, 979, 1251, 1251, 1291, 1291], "highest_longitudinal_frequency_at_gamma_cm-1": 1359, "frequencies_at_zone_boundary_cm-1": {"q = (0, 0, 3/2)": [196, 196, 196, 196, 270, 270, 374, 374, 374, 374, 407, 407, 511, 511, 519, 519, 519, 519, 710, 710, 710, 710, 768, 768, 958, 958, 1269, 1269, 1269, 1269], "q = (1/2, 0, 1/2)": [215, 215, 257, 257, 306, 306, 323, 323, 381, 381, 416, 416, 464, 464, 490, 490, 529, 529, 702, 702, 721, 721, 727, 727, 967, 967, 1278, 1278, 1313, 1313], "q = (0, 1/2, 1)": [221, 229, 260, 263, 276, 313, 320, 365, 368, 374, 428, 440, 444, 455, 478, 499, 513, 523, 688, 704, 715, 716, 740, 740, 961, 977, 1271, 1282, 1283, 1357]}, "dispersion_cm-1": {"(ζ, 0, 0)": {"ζ = 0": [0, 0, 0, 299, 299, 343, 343, 352, 361, 361, 383, 435, 493, 496, 496, 529, 547, 566, 704, 704, 706, 716, 734, 736, 935, 979, 1251, 1291, 1291, 1359], "ζ = 3/4*": [162, 174, 251, 268, 291, 301, 337, 346, 369, 387, 396, 426, 471, 495, 498, 513, 515, 543, 699, 707, 708, 720, 741, 746, 957, 968, 1275, 1276, 1298, 1301], "ζ = 3/2": [221, 229, 260, 263, 276, 313, 320, 365, 368, 374, 428, 440, 444, 455, 478, 499, 513, 523, 688, 704, 715, 716, 740, 740, 961, 977, 1271, 1282, 1283, 1357]}, "(ζ, ζ, 0)": {"ζ = 0": [0, 0, 0, 299, 299, 343, 343, 352, 361, 361, 383, 435, 493, 496, 496, 529, 547, 566, 704, 704, 706, 716, 734, 736, 935, 979, 1251, 1291, 1291, 1359], "ζ = 1/3*": [217, 247, 249, 258, 289, 320, 322, 334, 369, 397, 411, 415, 462, 468, 480, 487, 519, 520, 704, 710, 712, 722, 724, 728, 970, 970, 1274, 1278, 1319, 1322], "ζ = 1/2": [221, 229, 260, 263, 276, 313, 320, 365, 368, 374, 428, 440, 444, 455, 478, 499, 513, 523, 688, 704, 715, 716, 740, 740, 961, 977, 1271, 1282, 1283, 1357]}, "(0, 0, ζ)": {"ζ = 0": [0, 0, 0, 299, 299, 343, 343, 361, 361, 383, 384, 435, 496, 496, 502, 529, 547, 547, 704, 704, 716, 716, 736, 790, 935, 979, 1251, 1251, 1291, 1291], "ζ = 3/4*": [100, 100, 146, 282, 282, 326, 326, 353, 390, 390, 391, 425, 499, 499, 503, 523, 540, 540, 705, 705, 715, 715, 747, 783, 942, 973, 1256, 1256, 1284, 1284], "ζ = 3/2": [196, 196, 196, 196, 270, 270, 374, 374, 374, 374, 407, 407, 511, 511, 519, 519, 519, 519, 710, 710, 710, 710, 768, 768, 958, 958, 1269, 1269, 1269, 1269]}}, "density_of_states": {"bin_width_cm-1": 100, "percent_of_modes": [0, 3, 12, 17, 17, 9, 2, 18, 0, 7, 0, 0, 9, 4]}, "mean_frequency_cm-1": 605, "mean_frequency_by_element_cm-1": {"Co": 343, "B": 895, "O": 596}, "debye_temperature_of_the_mean_frequency_K": 1160, "widest_gap_cm-1": 272, "branch_groups": [{"branches": 18, "range_cm-1": [0, 566], "kinetic_energy_percent": {"O": 57, "Co": 32, "B": 11}}, {"branches": 6, "range_cm-1": [688, 790], "kinetic_energy_percent": {"O": 77, "B": 19}}, {"branches": 2, "range_cm-1": [935, 979], "kinetic_energy_percent": {"O": 99}}, {"branches": 4, "range_cm-1": [1251, 1359], "kinetic_energy_percent": {"B": 71, "O": 29}}], "zero_point_energy_meV_per_atom": 112.5, "vibrational_free_energy_meV_per_atom": {"50 K": 112, "100 K": 112, "200 K": 109, "298 K": 102, "600 K": 51, "1000 K": -65}, "vibrational_entropy_J_per_K_mol_atoms": {"50 K": 0.1, "100 K": 1.0, "200 K": 5.1, "298 K": 9.8, "600 K": 22.0, "1000 K": 33.2}, "isochoric_heat_capacity_J_per_K_mol_atoms": {"50 K": 0.4, "100 K": 2.9, "200 K": 9.4, "298 K": 14.0, "600 K": 20.5, "1000 K": 23.1}, "isochoric_specific_heat_at_298_K_J_per_g_K": 0.593, "mean_on_site_force_constant_N_per_m": {"Co": 473, "B": 611, "O": 410}, "rms_displacement_along_one_axis_at_298_K_Å": {"Co": 0.045, "B": 0.058, "O": 0.059}, "rms_displacement_along_one_axis_at_0_K_Å": {"Co": 0.031, "B": 0.048, "O": 0.047}, "rms_displacement_by_axis_at_298_K_Å": {"Co": {"c": 0.048, "perpendicular to c": 0.043}, "B": {"c": 0.066, "perpendicular to c": 0.053}, "O": {"c": 0.067, "perpendicular to c": 0.055}}}, "ground_state": {"method": "r²SCAN+U", "program": "dft", "energy_above_hull_meV_per_atom": 49, "magnetic_order": "none"}, "notes_on_the_results": {"notes": ["The zone's boundary is listed only where a wave doubles the cell. The softest mode there has 48% of its kinetic energy on Co and 43% on O, and moves the atoms mostly perpendicular to c."]}, "run_times": {"this_property": ["r²SCAN+U single point, 9 runs (10 atoms, 400 k-points): 9 to 22 s each on 4 vCPUs (AMD EPYC), summing to 3.0 min.", "r²SCAN+U single point, 21 runs (20 atoms, 200 k-points): 12 to 19 s each on 16 vCPUs, summing to 5.5 min.", "r²SCAN+U DFPT permittivity and Born charges with their ground state (10 atoms, 200 k-points, further k-points of its own for the field's response): 14 s on 16 vCPUs (AMD EPYC).", "phonopy, phonon spectrum and thermal properties from given force constants (10 atoms): 3 s on 4 vCPUs (AMD EPYC).", "phonopy, phonon density of states from given force constants (10 atoms): 3 s on 4 vCPUs (AMD EPYC).", "phonopy, phonon dispersion from given force constants (10 atoms): 1 s on 4 vCPUs (AMD EPYC).", "Together these used 1.7 vCPU-hours."]}}